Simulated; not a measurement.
{"formula": "SrPdTeO6", "space_group": "P312", "property": "surface energy and band edges", "of": {"face": "(1 1 -2 0)", "termination": "2 O, with O at 0.29 Å beneath it as cut"}, "method": {"name": "r²SCAN on a slab, with HSE06 for the band edges that are marked so", "program": "dft", "known_error": "In our tests on ten faces, ionisation energies were on average 0.4 eV off in HSE06 and 0.8 in r²SCAN, and up to 1.1 and 1.7 too low (MgO), and seven faces' affinities 0.3 and 0.4 eV off on average, and up to 0.9 and 1.2; the surface energy is untested."}, "notes": ["The band edges are the crystal's own, and leave out the face's states in the gap.", "The cut breaks 4.1 Pd–O (2.00 Å), 4.1 Sr–O (2.52 Å) and 4.1 Te–O (1.94 Å) bonds per nm², for the two new faces together.", "The slab is bare and stoichiometric. A learned potential (PET-OMat) chose its cut and starting positions, from which r²SCAN relaxed it, with its middle held. A reconstruction may have been missed.", "The values leave out spin–orbit coupling.", "The remaining notes are on the crystal's structure and ground state.", "In our tests on compounds of Rh, Ir, Pd, Pt or Au with oxygen or a halogen, the gap in r²SCAN was typically 30 to 50% narrower than HSE06's, which may itself be too wide."], "values": {"surface_energy_J_per_m2": 1.54, "ionisation_energy_eV": 7.35, "electron_affinity_eV": 5.24, "ionisation_energy_hse06_eV": 8.33, "electron_affinity_hse06_eV": 4.9, "gap_at_face_eV": 0.51, "filled_surface_states_above_valence_top_eV": 1.13, "empty_surface_states_below_conduction_bottom_eV": 0.46, "tensile_surface_stress_averaged_over_directions_N_per_m": 0.5, "outer_atoms_move_out_from_slab_middle_A": {"O": {"least": -0.15, "greatest": 0.11}}}, "structure": {"cell": {"a": 5.193, "c": 5.425}, "sites": [["Sr", "1a", 0, 0, 0], ["Pd", "1d", "1/3", "2/3", 0.5], ["Te", "1f", "2/3", "1/3", 0.5], ["O", "6l", 0.3756, 0.0094, 0.7004]], "relaxed_in": "r²SCAN", "starting_structure": "a calculated one, made by putting other elements into a structure from the Materials Project or the Crystallography Open Database and relaxing it with the learned potential PET-OMat", "slab": {"atoms": 54, "thickness_A": 15.6, "surface_cell": {"a": 5.42, "b": 8.99, "gamma": 90.0}}}, "ground_state": {"method": "r²SCAN", "program": "dft", "energy_above_hull_meV_per_atom": 0, "magnetic_order": "none"}, "notes_on_the_results": {"notes": ["Another cut of this face gives 1.61 J/m²."]}, "run_times": {"this_property": ["The learned potential PET-OMat, first guess at the structure, which DFT may not use (9 atoms): 6 s on 4 vCPUs (AMD EPYC).", "The learned potential PET-OMat, screening and relaxations of candidate slabs, 5 runs (at most 128 atoms): from 97 s (1 face) to 8.5 min (13 faces) on 16 vCPUs (AMD EPYC), summing to 18 min.", "r²SCAN single point, 19 runs: from 14 s (54 atoms, 6 k-points, cell with vacuum) to 6.1 min (90 atoms, 48 k-points, cell with vacuum) on 16 vCPUs, summing to 23 min.", "r²SCAN single point, 6 runs: from 10 s (9 atoms, 84 k-points) to 66 s (36 atoms, 6 k-points, cell with vacuum) on 4 vCPUs, summing to 3.1 min.", "r²SCAN single point, 5 runs: from 15 s (9 atoms, 288 k-points) to 2.8 min (9 atoms, 1,672 k-points) on 4 vCPUs, summing to 6.7 min.", "r²SCAN relaxation in a fixed cell, 2 runs (54 atoms, cell with vacuum): 25 s (8 k-points, 6 steps) and 62 s (6 k-points, 9 steps) on 16 vCPUs (AMD EPYC).", "r²SCAN relaxation in a fixed cell, 8 runs (cell with vacuum): from 24 s (36 atoms, 6 k-points, 8 steps) to 85 s (81 atoms, 9 k-points, 9 steps) on 16 vCPUs, summing to 6.9 min.", "r²SCAN single point with band energies, 5 runs (cell with vacuum): from 58 s (54 atoms, 24 k-points, bands at 22 k-points) to 1.8 min (81 atoms, 16 k-points, bands at 16 k-points) on 16 vCPUs (AMD EPYC), summing to 7.4 min.", "r²SCAN single point with band energies, 2 runs (9 atoms, bands at 1 k-point): 5 s (81 k-points) and 5 s (4×4×4 k-mesh) on 4 vCPUs (AMD EPYC).", "HSE06 single point with band energies (9 atoms, 81 k-points, bands at 3 k-points): 24 s on 16 vCPUs (Intel Xeon).", "HSE06 single point, 5 runs (6 k-points, cell with vacuum): from 64 s (36 atoms) to 2.4 min (54 atoms) on 16 vCPUs, summing to 8.3 min.", "Together these used 18 vCPU-hours.", "These runs were for 8 cuts of its faces together."]}}